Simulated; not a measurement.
{"formula": "BiFeO3", "space_group": "Pm", "property": "electronic permittivity and Born charges", "method": {"name": "HSE06 perturbation theory, with the ions held, on the structure from r²SCAN+U (U = 2.5 eV on Fe), in its magnetic order", "program": "dft", "known_error": "In our tests of HSE06 on 15 magnetic insulators, beside four in which it gave no value or didn't finish, the electronic permittivity was typically 6% from the measured one, and no crystal's mean error was much over 10%, except in two compounds of Eu, whose values were 20 and 51% too high."}, "notes": ["The indices and the reflectance, at normal incidence, hold well below the gap and above the vibrations, and the polarisability is by Clausius and Mossotti's relation. A single permittivity is a mean over directions, and the single index and the reflectance follow from the mean electronic permittivity. The principal indices are listed lowest first, and the birefringence is their spread.", "Tensors have x along a and y in the plane of a and b, and a Born tensor is that of the atom at its site's listed position, with a row for each direction of the field. An element's sites are numbered in the structure's order.", "The structure's stability wasn't tested in HSE06.", "The values leave out spin–orbit coupling.", "The remaining notes are on the crystal's structure and ground state.", "In our tests on oxides, the gap in r²SCAN with a U missed measured ones by 0.5 eV on average, and was about as often too wide as too narrow.", "With spin–orbit coupling a gap in r²SCAN+U is usually too narrow, so it needn't be nearer the real one than the gap without.", "r²SCAN+U can choose the wrong magnetic order, or give one to a crystal that really has none."], "caution": "The crystal's structure or ground state is in some doubt; see the notes after the results.", "structure": {"cell": {"a": 3.835, "b": 3.688, "c": 4.805, "beta": 93.86}, "sites": [["Bi", "1a", 0, 0, 0], ["Fe", "1b", 0.4257, 0.5, 0.5738], ["O", "1a", 0.4217, 0, 0.7187], ["O", "1b", 0.3695, 0.5, 0.1885], ["O", "1b", 0.9283, 0.5, 0.7025]], "relaxed_in": "r²SCAN+U (U = 2.5 eV on Fe)", "starting_structure": "a calculated one from the Alexandria database"}, "values": {"electronic_permittivity": 5.62, "refractive_index": 2.37, "principal_refractive_indices": [2.246, 2.426, 2.432], "birefringence": 0.186, "reflectance_below_the_gap": 0.165, "electronic_polarisability_Å3_per_formula_unit": 9.81, "electronic_permittivity_tensor": [[5.54, 0, 0.43], [0, 5.89, 0], [0.43, 0, 5.42]], "born_charges_e": [{"site": "Bi", "mean": 4.56, "tensor": [[4.48, 0, 0.48], [0, 5.53, 0], [0.58, 0, 3.67]]}, {"site": "Fe", "mean": 3.49, "tensor": [[3.41, 0, 0.36], [0, 3.18, 0], [0.18, 0, 3.87]]}, {"site": "O1", "mean": -2.58, "tensor": [[-2.84, 0, 0.17], [0, -2.89, 0], [0.13, 0, -2.01]]}, {"site": "O2", "mean": -2.73, "tensor": [[-2.06, 0, -0.56], [0, -2.77, 0], [-0.69, 0, -3.37]]}, {"site": "O3", "mean": -2.73, "tensor": [[-2.99, 0, -0.44], [0, -3.05, 0], [-0.2, 0, -2.17]]}]}, "measured": ["Measured on BiFeO3 (perovskite, R3c): refractive index 3.22 (at 600 nm, polycrystalline film with some voids, graded-index fit, spectroscopic ellipsometry).", "Measured on BiFeO3 (rhombohedral perovskite, R3c): refractive index 2.6 (at 445 nm, 298 K, approximate peak value, sol-gel film on Si, trace Bi2Fe4O9, spectroscopic ellipsometry).", "Measured on FeBiO3 (R3c): size of the birefringence 0.34 (at 550 nm, optically negative, 297 K, retardation measured on an oblique cut)."], "ground_state": {"method": "r²SCAN+U", "program": "dft", "energy_above_hull_meV_per_atom": 9, "magnetic_order": "antiferromagnetic"}, "repeats": [{"of": "the electrons' response", "report": ["Electronic permittivity: no result. "]}], "notes_on_the_results": {"notes": ["The remaining notes are on the crystal's structure and ground state.", "In a separate calculation of its elastic constants at 0 K, a strain lowered the structure's energy, so it came out mechanically unstable. These values are for it undistorted.", "Another structure of this formula, a measured one (COD 2102909) in space group R3c, lies 5 meV per atom below the crystal."]}, "run_times": {"this_property": ["HSE06 single point (10 atoms, 32 k-points, spin-polarised): 15 s on 16 vCPUs (AMD EPYC).", "HSE06 DFPT permittivity and Born charges with their ground state (10 atoms, 32 k-points, further k-points of its own for the field's response, spin-polarised): 3.5 min on 16 vCPUs (AMD EPYC).", "Together these used 61 vCPU-minutes."]}}